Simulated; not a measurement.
{"title": "HF splitting its H–F bond, from starts over ZrF₂ and O, on bare monoclinic ZrO₂(001) (after 2 HF)", "sort": "a cation's further halogenation", "process": "chemical etching, by neutral molecules or atoms in a vacuum, with no ions, light or solvent", "equation": "*ZrF₂ + *O + HF(g) → *ZrF₂–F + *O–H", "notation": "A star marks an atom that is bound to the rest of the solid, a dot a dangling bond, and (g) one molecule or atom in the gas. A cation is written with every halogen that touches it, shared ones included, and without its other anions, so that isn't its valence.", "surface": "bare monoclinic ZrO₂(001). The surface had already been through *Zr + *O + HF(g) → *Zr–F + *O–H. Then came *ZrF + *O + HF(g) → *ZrF–F + *O–H. Each earlier step gave the lowest such product that a search found, whatever its barrier.", "molecules": ["HF, hydrogen fluoride"], "series": [{"series": "A molecule parts over two of the surface's atoms (the etchant: HF; the proton's relay: none; the earlier steps: 2 × HF on one cation; the atoms to which its halves are drawn: a cation and O)", "what_changes": "the surface and its site", "here": "bare monoclinic ZrO₂(001); Zr and O"}, {"series": "A molecule parts over two of the surface's atoms (the etchant: HF; the proton's relay: none; the surface: bare monoclinic ZrO₂(001); the atoms to which its halves are drawn: Zr and O; the earlier steps' gas: HF)", "what_changes": "the number of earlier steps on that atom", "here": "2"}, {"series": "A molecule parts over two of the surface's atoms (the etchant: HX; the proton's relay: none; the surface: bare monoclinic ZrO₂(001); the earlier steps: 2 × HX on one Zr; the atoms to which its halves are drawn: Zr and O)", "what_changes": "the halogen X", "here": "F"}], "method": {"slab": "The slab was cut from the bulk crystal, with 4 trilayers, of which the lowest is held. Its back is bare and relaxed. For this record DFT relaxed all but the 24 held atoms of the slab's 100 (Zr₃₂H₂O₆₄F₂), in a periodic cell of 10.26 by 10.46 Å at 90° (1.07 nm²) that is 25 Å high. The cell's sides and the held atoms' places were set beforehand, with our DFT code, another plane-wave PAW code.", "dft": "Plane-wave PAW DFT in VASP 6.6.1, with a cutoff of 500 eV, the Γ point alone, Gaussian smearing of 0.01 eV and a dipole correction. Each gas is one molecule in a box, at the same cutoff. The PAW datasets are VASP's F_GW_new, H_GW, O_GW_new and Zr_sv_GW, whose projectors are applied in real space on slabs. Structures were converged on r²SCAN+rVV10's own forces, to 0.03 eV/Å unless a doubt says otherwise, by our optimiser, in which a learned potential only chooses the next point. Each energy is then a single point from a fresh start, with its total moment held at a whole number. Where a closed shell on a slab had orbitals that polarise easily, or a narrow gap, a start with opposed moments was tried too, and a triplet if that won, if the gap was narrow or, in r²SCAN+rVV10, if one atom had filled and empty levels close together. A molecule with a small gap was tried at other total moments. Other methods began from r²SCAN+rVV10's moments, and on a slab kept an open shell's total. The lowest state is given, and that search can miss a lower one. The values in HSE06-D3(BJ), rev-vdW-DF2 and RPBE are such single points on r²SCAN+rVV10's structures, and not those methods' own minima or saddles. RPBE has no dispersion term, so can put a state that dispersion binds, as it does a large adsorbed molecule, far too high. Short launches in RPBE start each run, seed its spins, and print the charges of r²SCAN+rVV10's orbitals, which they then hold still. Their energies and forces, of which VASP can warn, aren't used. HSE06's exact exchange is on VASP's coarser grid (PRECFOCK = Fast), which by an estimate puts about 1% of such cases off by 0.02 to 0.05 eV, or over 10% of a small value.", "search": "Paths were searched with the potential PET-MAD (PET-MAD-S 1.6, learned from r²SCAN without spin), with D3(BJ) added. From 5 choices of reacting atoms it relaxed 80 poses with the bonds half made, tried to climb from 11 of them to saddles, and drove the bonds from 26 other starts, and found 4 paths, repeats included. The choices were of these sorts: over two bonded atoms; over two atoms that aren't bonded. 3 of the lowest paths were then tried in DFT. The record gives one that runs downhill from the gas if there is one, and otherwise the lowest, preferring those without side reactions. A lower path, or another reaction altogether, may exist. Any barrier between the gas and the path's start wasn't searched for in DFT. Beside those counts, a second search from 31 new starts, with another learned potential, offered DFT two further paths."}, "known_errors": ["This sort of step hasn't been checked against measurements. Where 17 saddles from the same search were set against experiments, mostly for small molecules on silicon and metals, r²SCAN+rVV10's energy from the gas was off by 0.38 eV on average (70% of their mean size), and too low in 16. These checks, and any counts of repeated searches, are from calculations in our DFT code, another code. The quickest 26 of 28 steps that were searched afresh in both codes had the same sort of outcome, though in one a search found only a part of the path. Their r²SCAN+rVV10 barriers and other energies differed by a mean 0.018 eV (under 2%), and by at most 0.05 eV but for two reaction energies (0.13 and 0.28 eV), whose searches probably found different products. The other 2 weren't compared.", "In a random 44 steps with a whole barrier, a harder search from another seed moved that by a mean 0.04 eV (3%), and lowered no highest saddle by over 0.05 eV, but in two it found only a barrier 0.3 or 0.5 eV (5 or 48%) higher. Of eight with a partial or stray path, it lowered one by 1.05 eV (75% of those barriers' mean). Of 11 with no barrier, it gave a saddle in one. ", "Energies are electronic ones, extrapolated to no smearing, with no zero-point, thermal or entropy terms and no spin–orbit coupling. They hold for this slab and coverage, and the slab's size wasn't varied for this case.", "A surface that earlier steps prepared may not be in its lowest form. "], "doubts": ["Some of these results are doubtful; see the notes after them."], "reacting_bonds": {"mechanism_searched": "The molecule's F goes to Zr. Its H is drawn towards O, but may end elsewhere.", "site_and_mechanism": "over two bonded atoms", "bonds_to_form": ["Zr85–F101"], "bonds_to_break": ["F101–H102"], "pairs_that_the_search_drew_together": ["O93–H102"], "bonds_free_to_break_or_stay": ["Zr85–O93"]}, "outcome": "No saddle was found, and the barrier is unknown. At the path's start the gas has already split, but with F101 on Zr86 and Zr81. The atoms were dragged into the named bonding, with that on Zr85, and fell out of it when they were let go.", "values": [{"quantity": "barrier", "definition": "No saddle was found, in r²SCAN+rVV10. The other methods didn't test that.", "eV": null}, {"quantity": "reaction energy to the lowest product found", "definition": "The same equation's energy, to the lowest product of a separate search over sites and conformers, which a learned potential proposed and DFT relaxed. No path to that product was calculated. This case's series take this value. Its route or site: over two bonded atoms. In it Zr85 is bonded to F101, O77, F99, F97, O74, O93 and O69; O93 is bonded to H102, Zr81 and Zr85; F101 is bonded to Zr85; H102 is bonded to O93. The lowest product also has Zr84–F97 formed, which its energy includes.", "eV": {"r²SCAN+rVV10": -1.66, "HSE06-D3(BJ)": -1.42, "rev-vdW-DF2": -1.4, "RPBE": -0.8}, "agreement": "The slab's 3 methods with dispersion agree on the sign, and span 0.26 eV, or 16% of r²SCAN+rVV10's value. RPBE, without dispersion, has the same sign as r²SCAN+rVV10."}], "states": {"about": "All of these are r²SCAN+rVV10's, unless a key names another method. An atom's number is its place in the cell, and a bonded neighbour is any atom within about 1.3 times the sum of the covalent radii, which at a saddle can be a mere contact. Energies count from the surface before the step, with any arriving gas far away. Stiff vibrations are the harmonic ones above 1300 cm⁻¹, of the atoms around the reacting bonds alone. A slab's gap and edges are those of the whole thin slab at its k-points, surface states and underside included, so they aren't the material's own. Where a molecule has no bound empty level, its LUMO is a state of its box. The dipole is the whole cell's, and is positive where its positive end is on top. Bader's charges are from VASP's smooth valence density, in basins that critic2 found, and in tests lay up to 0.23 e from those of our DFT code (about 6% of Si's, and 10% of H's). ", "in_order": [{"state": "the surface before the step", "is": "a minimum", "lengths_Å": {"Zr85–O93": 1.94}, "bonded_neighbours_Å": {"Zr85": "O93 1.94, O77 2.06, O74 2.15, O69 2.29, F97 1.98, F99 2.16", "O93": "Zr85 1.94, Zr81 1.99"}, "bader_charges_e": {"Zr85": 2.68, "O93": -1.22}, "gap_eV": {"r²SCAN+rVV10": 3.99, "HSE06-D3(BJ)": 5.07}, "band_edges_from_the_vacuum_eV": {"r²SCAN+rVV10": {"highest_filled": -7.63, "lowest_empty": -3.64}, "HSE06-D3(BJ)": {"highest_filled": -8.38, "lowest_empty": -3.31}}, "dipole_e_Å": -0.16, "angles_deg": {"Zr85–O93–Zr81": 117}}, {"state": "the arriving gas", "is": "a molecule of HF", "lengths_Å": {"F101–H102": 0.92}, "stiff_vibrations_per_cm": [4055], "bonded_neighbours_Å": {"F101": "H102 0.92", "H102": "F101 0.92"}, "bader_charges_e": {"F101": -0.77, "H102": 0.77}, "homo_lumo_gap_eV": {"r²SCAN+rVV10": 9.72, "HSE06-D3(BJ)": 10.73}}, {"state": "the path's start", "is": "a minimum", "energy_eV": -1.76, "lengths_Å": {"Zr85–F101": 3.9, "F101–H102": 2.25, "O93–H102": 0.97, "Zr85–O93": 2.09}, "stiff_vibrations_per_cm": [3743], "bonded_neighbours_Å": {"Zr85": "F97 1.97, F99 2.14, O77 2.02, O74 2.05, O93 2.09, O69 2.20", "O93": "H102 0.97, Zr85 2.09, Zr81 2.19", "F101": "Zr86 2.14, Zr81 2.17", "H102": "O93 0.97"}, "bader_charges_e": {"Zr85": 2.71, "O93": -1.33, "F101": -0.78, "H102": 0.67, "sum over the atoms from the gas": -0.1}, "gap_eV": {"r²SCAN+rVV10": 3.98, "HSE06-D3(BJ)": 5.06}, "dipole_e_Å": 0.01, "other_bonds_since_the_reactants": "Zr81–F101 and Zr86–F101 formed"}, {"state": "the path's end", "is": "no minimum, but the point to which the atoms were dragged", "energy_eV": -1.1, "lengths_Å": {"Zr85–F101": 2.72, "F101–H102": 2.25, "O93–H102": 0.97, "Zr85–O93": 2.14}, "other_bonds_since_the_reactants": "Zr81–F101 and Zr86–F101 formed"}]}, "structures": {"about": "Positions in Å of the reacting groups and the atoms that hold them, with the vacuum along +z. The minima and saddles are r²SCAN+rVV10's. The slab is periodic in its plane, so two bonded atoms may be printed a cell apart.", "the path's start": "O69 2.74 1.31 13.48; O74 3.32 -1.25 13.86; O77 5.12 1.57 14.39; Zr81 1.52 3.03 14.87; Zr85 3.75 0.29 15.15; Zr86 4.01 5.37 15.11; O93 2.34 1.46 16.16; F97 5.03 0.08 16.64; F99 2.73 -1.19 16.32; F101 2.91 3.94 16.26; H102 2.65 1.83 17.00"}, "notes_on_the_results": {"doubts": ["The path's start is a minimum at -1.76 eV in r²SCAN+rVV10, in which F101–H102 parted already. No saddle was located for that, and the path covers only the way on from there.", "One of the potential's lowest adsorbed complexes reacted as DFT relaxed it, by this step or another, so there may be a way with no barrier."]}, "run_times": ["search for the lowest product with the learned potential PET-MAD and D3(BJ), 3 runs (98 to 102 atoms): 405 to 493 s each on 16 vCPUs (AMD EPYC, Intel Xeon).", "r²SCAN+rVV10 relaxation in VASP, with the learned potential PET-MAD choosing the steps, 7 runs (96 to 102 atoms): 232 to 1,890 s each on 32 vCPUs (AMD EPYC).", "r²SCAN+rVV10 single point in VASP, after a rough start in RPBE, 9 runs (96 to 102 atoms): 194 to 335 s each on 32 vCPUs (AMD EPYC, Intel Xeon).", "r²SCAN+rVV10 relaxation of a molecule in VASP, with the learned potential PET-MAD choosing the steps (2 atoms): 112 s on 8 vCPUs (AMD EPYC).", "r²SCAN+rVV10 single point of a molecule in VASP, after a rough start in RPBE (2 atoms): 94 s on 8 vCPUs (AMD EPYC).", "relaxations with the learned potential PET-MAD and D3(BJ) (100 atoms): 188 s on 8 vCPUs (Intel Xeon).", "search for the step's paths with the learned potential PET-MAD and D3(BJ) (102 atoms): 5,352 s on 16 vCPUs (AMD EPYC).", "starts for a second search with the learned potential PET-MAD and D3(BJ) (102 atoms): 252 s on 8 vCPUs (AMD EPYC).", "searches for saddles and their ends with a learned potential, and not DFT (102 atoms): 66 s on one shared H100.", "single points on a second search's paths with the learned potential PET-MAD and D3(BJ) (102 atoms): 176 s on 4 vCPUs (AMD EPYC).", "r²SCAN+rVV10 search for saddles and their ends in VASP, with the learned potential PET-MAD choosing the steps (102 atoms): 20,695 s on 32 vCPUs (AMD EPYC).", "rev-vdW-DF2 single point in VASP, after a rough start in RPBE, 3 runs (100 to 102 atoms): 206 to 211 s each on 16 vCPUs (AMD EPYC, Intel Xeon).", "RPBE single point in VASP, after a rough start in RPBE, 3 runs (100 to 102 atoms): 183 to 209 s each on 16 vCPUs (AMD EPYC, Intel Xeon).", "HSE06-D3(BJ) single point in VASP, after a rough start in RPBE, 3 runs (100 to 102 atoms): 667 to 840 s each on 32 vCPUs (AMD EPYC).", "rev-vdW-DF2 single point of a molecule in VASP, after a rough start in RPBE (2 atoms): 34 s on 8 vCPUs (AMD EPYC).", "RPBE single point of a molecule in VASP, after a rough start in RPBE (2 atoms): 20 s on 8 vCPUs (AMD EPYC).", "HSE06-D3(BJ) single point of a molecule in VASP, after a rough start in RPBE (2 atoms): 30 s on 8 vCPUs (AMD EPYC).", "r²SCAN+rVV10 force constants by finite differences in VASP (2 atoms): 263 s on 8 vCPUs (AMD EPYC).", "r²SCAN+rVV10 force constants by finite differences in VASP, 2 runs (100 to 102 atoms): 2,609 to 6,350 s each on 32 vCPUs (AMD EPYC)."]}